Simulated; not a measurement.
{"formula": "RhAl8", "space_group": "I4/mmm", "property": "Bader charges", "method": {"name": "r²SCAN, with Bader's analysis of the density", "program": "our DFT code", "known_error": "In our tests on over 100 crystals, our DFT code's and VASP's mean charges of an element differed by 0.01 e in the median, and by about 0.3 e at most, in perchlorates, where our DFT code's match a calculation with all the electrons."}, "notes": ["Sites are numbered by element in the order of the structure's list, and are given only where an element's atoms differ by 0.05 e or more.", "A Bader charge is not an oxidation state: in a salt it's usually smaller, and in an alloy it also counts how the atoms share the space.", "Our own script averages the atoms' charges, and gives any maximum of the density on a bond between two like atoms of a non-metal or metalloid to those atoms.", "Electrons between the atoms, as in an electride, count as an atom's unless the density has a maximum there."], "values": {"mean_charges_e": {"Rh": -3.03, "Al": 0.38}, "charges_of_unlike_sites_e": {"Al1": 0.44, "Al2": 0.32}, "mean_basin_volumes_Å3": {"Rh": 27.4, "Al": 13.8}}, "structure": {"cell": {"a": 8.376, "c": 3.919}, "sites": [["Rh", "2a", 0, 0, 0], ["Al", "8h", 0.3393, 0.3393, 0], ["Al", "8i", 0.3263, 0, 0]], "relaxed_in": "r²SCAN", "starting_structure": "a calculated one from the Alexandria database"}, "ground_state": {"method": "r²SCAN", "program": "our DFT code", "energy_above_hull_meV_per_atom": 89, "magnetic_order": "none"}, "run_times": {"this_property": ["Our DFT code, r²SCAN single point with Bader charges (9 atoms, 648 k-points): 85 s on 4 vCPUs (Intel Xeon)."]}}